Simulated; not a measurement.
{"formula": "BeTe", "space_group": "F-43m", "property": "relaxed structure and ground state", "method": {"name": "RPBE", "program": "dft", "in_general": "The crystal is relaxed with density functional theory in a plane-wave PAW code, using RPBE, a GGA functional, with spin. DFT starts from a learned potential's guess (PET-MAD or PET-OMat) where that lies near the starting structure, and from the starting structure too where the guess goes far. A few collinear magnetic orders are tried wherever a moment survives, and the relaxation keeps the starting symmetry unless such an order lowers it. All this is at 0 K, for perfectly ordered crystals, without zero-point energy, spin–orbit coupling, a Hubbard U or long-range dispersion forces.", "caveats": ["Spin–orbit coupling, which is left out, may narrow this gap. In our tests on 257 tellurides, pooled over methods from PBE and r²SCAN to hybrids and G₀W₀, it took 0.2 eV off the gap in the median, and up to 0.6."]}, "values": {"volume_Å3_per_atom": 23.38, "density_g_per_cm3": 4.85, "formation_energy_eV_per_atom": -0.356, "band_gap_eV": 2.2, "least_direct_gap_eV": 3.59, "magnetic_order": "none"}, "structure": {"cell": {"a": 5.719}, "sites": [["Be", "4a", 0, 0, 0], ["Te", "4c", 0.25, 0.25, 0.25]], "relaxed_in": "RPBE", "starting_structure": "a calculated one from the Materials Project", "before_relaxation": {"space_group": "F-43m", "cell": {"a": 5.663}, "sites": [["Be", "4a", 0, 0, 0], ["Te", "4c", 0.25, 0.25, 0.25]]}}, "notes_on_the_results": {"notes": ["Relaxed BeTe: space group F-43m, 2 atoms in the primitive cell, 23.38 Å³ per atom, 4.85 g/cm³", "Neighbours: Be has 4 Te at 2.48 Å [BeTe₄ tetrahedron]. Te has 4 Be at 2.48 Å.", "Formation energy: −0.356 eV per atom, from hcp Be (space group P6_3/mmc) and trigonal Te (space group P3_121).", "Magnetism: no moments survive from a start with parallel spins.", "Band gap (RPBE): 2.20 eV, indirect, from Γ to X. The least direct gap is 3.59 eV, at Γ. Spin–orbit coupling, which is left out, may narrow this gap. In our tests on 257 tellurides, pooled over methods from PBE and r²SCAN to hybrids and G₀W₀, it took 0.2 eV off the gap in the median, and up to 0.6."]}, "run_times": {"this_calculation": ["RPBE single point, 2 runs (2 atoms): 1 s (6×6×6 k-mesh, spin-polarised) and 1 s (9×9×9 k-mesh) on 4 vCPUs (Intel Xeon).", "RPBE relaxation (2 atoms, 6×6×6 k-mesh, 4 steps): 2 s on 4 vCPUs (Intel Xeon).", "RPBE single point with band energies, 2 runs (2 atoms, 6×6×6 k-mesh): 1 s (bands at 5 k-points) and 4 s (bands at 52 k-points) on 4 vCPUs (Intel Xeon).", "Together these used 36 vCPU-seconds."]}}